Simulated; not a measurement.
{"property": "adsorption energy", "adsorbate": "acetone", "adsorbate_name": "acetone", "adsorbate_formula": "C3H6O", "surface": "bare C54-TiSi₂(001)", "series": ["Adsorption of acetone on bare silicides and aluminides, changing the compound"], "definition": "The energy of the slab with one adsorbate, less those of the relaxed clean slab and the free adsorbate, so that a negative one means binding. It has no zero-point, thermal or spin–orbit term.", "method": "Plane-wave PAW DFT, with a dipole correction and Gaussian smearing of 0.2 eV, extrapolated to none. r²SCAN+rVV10 relaxed the slabs at a cutoff of 570 eV with a shifted 2×2 mesh, and their energies are single points with a Γ-centred 3×3 mesh. rev-vdW-DF2, vdW-DF2 and optB88-vdW each relaxed the lowest structure and its references again, with no search of its own (so a looser form may be lower in it) and with the slab scaled to its own lattice, at 510 eV (570 for vdW-DF2 and optB88-vdW). The free adsorbate is in a box, at Γ with 0.01 eV of smearing, relaxed from a conformer that the learned potential OrbMol chose. The DFT code's cutoffs are the middle of a smooth edge, and its single points have its search for lower electronic states. The slab's runs have no spin.", "slab": "The slab was cut from the bulk crystal, with 4 atomic layers. The lowest 2 are held at the bulk's places. Its cell has 32 Ti and 64 Si, and one adsorbate on one side, which is 0.64 per nm².", "search": "The learned potential PET-MAD with D3 and another learned potential proposed poses from 240 starts and 48 further moves. DFT took a few steps in 10 trials, and went on to relax 3. The search was for the whole molecule, and didn't look for its reactions, whose products may lie much lower. Starts were put in contact, so a barrier may lie between the gas and a structure here.", "known_errors": "This sort of face wasn't checked against measurements. On others r²SCAN+rVV10 mostly bound small adsorbates too strongly, with mean errors of 23% for atoms, radicals and CO on bare metals, 31% for other molecules there and 41% on bare conducting compounds. Against the RPA on its own structures, on Cu, Ru, Mo and TiN, r²SCAN+rVV10 bound molecules more strongly by 0.42 eV on average (44%, in 38 cases), and atoms and radicals by 0.45 eV (12%, in 17). rev-vdW-DF2 did so by 21% and 13%. In 70 random cases, two searches that were at least as thorough as this one differed by over 0.05 eV in five (by up to 1.2 eV, or about 50%), and in a sixth only one of them found a minimum with the molecule whole. So a lower structure is missed in a few per cent or more. In 25 cases, 1.3 to 2 times the area moved the energy by 0.02 eV on average (1%), and 0.19 at most. On ten metallic faces two more held layers moved CO's and O's energies by 0.06 eV on average (2%), and by 0.13 at most.", "notes": ["This four-layer slab takes a slight (2×1) distortion, which is calculated and not a measured one.", "The energies here count from a higher, metastable form."], "adsorption_energy_eV": {"r²SCAN+rVV10": -2.2, "rev-vdW-DF2": -2.07, "vdW-DF2": null, "optB88-vdW": -2.09}, "why_null": {"vdW-DF2": "The slab doesn't keep its form in that functional, where atoms of the clean one moved by up to 1.4 Å."}, "agreement": "The 3 functionals agree on the sign. They span 0.13 eV, or 6% of r²SCAN+rVV10's value.", "log10_of_the_desorption_rate_per_s": {"about": "Only an estimate, which takes the binding energy for the barrier. Its prefactor of 1e16 per second is assumed, and could be off by two or three powers of ten. Each 0.1 eV of error in the energy is about another, and r²SCAN+rVV10 mostly binds too strongly, so the true rate is probably higher, and may lie outside the range. A reaction may come first.", "150 °C": {"r²SCAN+rVV10": -10, "range_over_the_functionals": [-10, -9]}, "300 °C": {"r²SCAN+rVV10": -3, "range_over_the_functionals": [-3, -2]}}, "in_r²SCAN+rVV10": {"geometry": {"about": "A bond here is a distance within 0.4 Å of the sum of two covalent radii, or 0.3 Å with H.", "binding": "Its O is bonded to 1 Si and 1 Ti of the surface; 1 of its C is bonded to 1 Si of the surface; 1 of its H is bonded to 1 Ti of the surface.", "bonds_to_the_surface": {"adsorbate O (which had bonds to 1 C) to surface Ti": {"ang": [2.22], "bond_index_ICOBI": [0.31]}, "adsorbate O (which had bonds to 1 C) to surface Si": {"ang": [1.8], "bond_index_ICOBI": [0.55]}, "adsorbate C (which had bonds to 2 C and 1 O) to surface Si": {"ang": [2.0], "bond_index_ICOBI": [0.71]}, "adsorbate H (which had bonds to 1 C) to surface Ti": {"ang": [2.15], "bond_index_ICOBI": [0.04]}}, "height_of_its_lowest_O_over_the_outermost_Si_and_Ti_ang": 1.49, "its_most_changed_bonds_free_and_adsorbed_ang": {"C–O": [[1.21, 1.469]], "C–H": [[1.087, 1.11], [1.087, 1.094], [1.093, 1.096], [1.092, 1.095]], "C–C": [[1.509, 1.523], [1.509, 1.515]]}, "angles_free_and_adsorbed_deg": {"at its bonded C": [[116.2, 121.9, 121.9], [107.2, 109.0, 109.8]]}, "largest_move_in_the_slab_but_for_H_ang": {"Si": 0.21}, "shortest_distance_to_its_periodic_images_ang": 8.36}, "parts_of_the_energy_eV": {"straining_the_slab": 0.25, "straining_the_adsorbate": 2.98, "joining_the_two_in_those_shapes": -5.44}, "rVV10's_term_within_the_whole_eV": -0.37, "bader_charges_e": {"net_on_the_adsorbate's_atoms": -1.51, "at_its_closest_bonds_before_and_after": {"adsorbate O (which had bonds to 1 C)": [-1.19, -1.35], "adsorbate C (which had bonds to 2 C and 1 O)": [1.08, -0.13], "surface Si": [-0.66, 0.18], "adsorbate H (which had bonds to 1 C)": [0.03, -0.08]}}, "dipole_of_the_free_adsorbate_debye": 3.07, "work_function_clean_and_covered_eV": [3.84, 3.62], "d_band_centre_of_the_clean_site_from_the_fermi_level_eV": {"Ti": 0.96}, "other_relaxed_structures": [{"binding": "Its O is bonded to 1 Ti of the surface; 1 of its C is bonded to 1 Si of the surface.", "closest_bonds": ["adsorbate O (which had bonds to 1 C) to surface Ti, 1.86 Å", "adsorbate C (which had bonds to 2 C and 1 O) to surface Si, 1.98 Å"], "energy_from_the_same_zero_eV": -2.08}, {"binding": "Its O is bonded to 1 Si and 1 Ti of the surface; 1 of its C is bonded to 1 Si of the surface; 1 of its H is bonded to 1 Ti of the surface; 1 of its C is bonded to 1 Ti of the surface. It has gone into one of the slab's bonds. Within the slab 1 Si–Si bond opened.", "energy_from_the_same_zero_eV": -1.68}], "structure": {"about": "In Å, from the slab's nearest atom, with z along the outward normal.", "cell_ang": [[12.547, 0.0, 0.0], [-1.763, 12.492, 0.0], [0.0, 0.0, 27.0]], "adsorbate": ["C -1.73 2.36 2.86", "C -0.68 2.00 1.82", "C 0.70 2.10 2.46", "O -0.94 0.61 1.41", "H -1.61 1.73 3.75", "H -1.62 3.41 3.16", "H -2.74 2.24 2.47", "H 0.98 3.14 2.63", "H 1.50 1.59 1.87", "H 0.74 1.56 3.41"], "nearest_atoms_of_the_slab": ["Si 0.00 0.00 0.00", "Si -0.86 2.96 0.09", "Ti 1.86 2.32 -0.11", "Ti -2.63 0.61 -0.02", "Si -3.38 3.12 -0.14", "Si 2.54 -0.17 -0.10", "Si -1.69 -2.03 -0.07", "Si 0.84 4.91 -0.05", "Si 4.55 1.83 -0.06", "Ti -0.41 1.48 -2.10", "Si -5.33 1.10 -0.05", "Ti -1.85 5.40 -0.13"]}}, "as_the_other_functionals_relaxed_it": {"rev-vdW-DF2": {"lattice_longer_by_percent": 0.6, "bond_from_its_O_to_Ti_ang": 2.21}, "optB88-vdW": {"lattice_longer_by_percent": 1.0, "bond_from_its_O_to_Ti_ang": 2.22}}, "orbital_levels_from_the_vacuum_eV": {"about": "An empty level within 1.2 eV of the vacuum is left out.", "r²SCAN+rVV10": {"free_adsorbate": {"highest_filled": -5.9, "lowest_empty": -1.28}}}, "runs_below": "They are those on the slab with its adsorbate, and any that ran out of memory. The references' had like inputs, and are left out with their warnings. The first steps were stopped after six on purpose, which the DFT code can call a failure.", "run_times": ["relaxations with a learned potential, and not DFT (106 atoms): 31 s on one shared H100.", "search for poses with the learned potential PET-MAD-S 1.6.0 and D3 (106 atoms): 1,213 s on 16 vCPUs (AMD EPYC).", "r²SCAN+rVV10 first steps from several poses in the DFT code, 3 runs (106 atoms): 505 to 937 s each on 8 vCPUs (AMD EPYC).", "r²SCAN+rVV10 relaxation, 2 runs (106 atoms): 150 to 216 s each on 8 vCPUs (AMD EPYC).", "r²SCAN+rVV10 single point, 3 runs (106 atoms): 369 to 731 s each on 16 vCPUs (Intel Xeon).", "rev-vdW-DF2 relaxation (106 atoms): 511 s on 8 vCPUs (AMD EPYC).", "rev-vdW-DF2 single point (106 atoms): 94 s on 16 vCPUs (Intel Xeon).", "vdW-DF2 relaxation (106 atoms): 645 s on 8 vCPUs (AMD EPYC).", "vdW-DF2 single point (106 atoms): 84 s on 16 vCPUs (AMD EPYC).", "optB88-vdW relaxation (106 atoms): 758 s on 8 vCPUs (Intel Xeon).", "optB88-vdW single point (106 atoms): 82 s on 16 vCPUs (AMD EPYC)."]}